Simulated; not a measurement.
{"formula": "KMg3(CO3)4", "space_group": "R32", "property": "plasma frequency and Fermi velocity", "method": {"name": "r²SCAN", "program": "The DFT code and BoltzTraP2 26.3.1", "known_error": "In our tests on 28 metals, its plasma frequencies missed the measured ones by 13% in the median and were mostly too high, most of all in the magnets Fe and FeSn, at 1.7 and 2.6 times the measured."}, "notes": ["BoltzTraP2 interpolated the bands from 314 irreducible k-points. The sums over the Fermi surface are at 300 K, without spin–orbit coupling. The plasma frequency is Drude's, unscreened. All electrons are taken to have one mean free path λ, which isn't calculated. Correlations that make electrons heavier are left out.", "These are the figures of the magnetic order that is given, and can change much with that order.", "The remaining notes are on the crystal's structure and ground state.", "Without a U, r²SCAN can turn an insulating oxide or halide with moments into a metal.", "r²SCAN can give a metal moments that are too large, or that the real one lacks, and can choose the wrong order."], "caution": "Some of these results are doubtful; see the notes after them.", "structure": {"cell": {"a": 9.538, "c": 8.152}, "sites": [["K", "3a", 0, 0, 0], ["Mg", "9d", 0.5506, 0, 0], ["C", "3b", 0, 0, 0.5], ["C", "9e", 0.4513, 0, 0.5], ["O", "9e", 0.5876, 0, 0.5], ["O", "9e", 0.8655, 0, 0.5], ["O", "18f", 0.0115, 0.2157, 0.2027]], "relaxed_in": "r²SCAN", "starting_structure": "a calculated one from the Alexandria database"}, "values": {"plasma_frequency_eV": 0.26, "rms_fermi_velocity_1e5_m_per_s": 0.33, "resistivity_times_mean_free_path_1e-16_ohm_m2": 267, "lowest_plasma_frequency_eV": 0.12, "highest_plasma_frequency_eV": 0.31, "resistivity_times_mean_free_path_along_best_axis_1e-16_ohm_m2": 197, "resistivity_times_mean_free_path_along_worst_axis_1e-16_ohm_m2": 920, "spin_polarisation_of_current_percent": -100}, "ground_state": {"method": "r²SCAN", "program": "dft", "energy_above_hull_meV_per_atom": 50, "magnetic_order": "ferromagnetic", "kind_of_order_is_decided_in_this_method": false}, "notes_on_the_results": {"notes": ["The plasma frequency is 0.31 eV in the ab plane and 0.12 along c, with a root mean square of 0.26.", "The resistivity times λ is 197 × 10⁻¹⁶ Ω m² in the ab plane and 920 along c, with a harmonic mean of 267.", "The mean plasma frequency is 0.00 eV for the majority spin and 0.26 eV for the minority spin, which add in squares. In these sums the two spins have 0.00 and 0.25 states per eV and atom. With one relaxation time, the current's spin polarisation is 100%, in favour of the minority spin.", "A plasma frequency under 0.2 eV may be mostly the k-mesh's noise.", "The remaining notes are on the crystal's structure and ground state.", "The magnetic order is undecided, since a rougher run with opposed spins, which are slight within the atomic spheres, ended near or below parallel spins and wasn't followed up.", "The ground state's Fermi level lies about 0.1 eV below a gap of about 5.6 eV, with 1 hole between them for every 20 atoms. A functional without exact exchange, or a high symmetry, can spread out a carrier that the real crystal traps."]}, "run_times": {"this_property": ["r²SCAN single point with band energies, 5 runs (20 atoms, 486 k-points, spin-polarised): from 41 s (bands at 131 k-points) to 1.8 min (bands at 320 k-points) on 16 vCPUs (Intel Xeon), summing to 6.3 min.", "BoltzTraP2, band interpolation and Boltzmann transport, 3 runs (20 atoms, 6 bands): from 4 s (52 irreducible k-points) to 4 s (314 irreducible k-points) on 4 vCPUs (AMD EPYC), summing to 12 s.", "Together these used 1.7 vCPU-hours."]}}